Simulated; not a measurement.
{"formula": "LaOBr", "space_group": "P4/nmm", "property": "relaxed structure and ground state", "method": {"name": "r²SCAN", "program": "dft", "in_general": "The crystal is relaxed with density functional theory in a plane-wave PAW code, using r²SCAN, a meta-GGA functional, with spin. DFT starts from a learned potential's guess (PET-MAD or PET-OMat) where that lies near the starting structure, and from the starting structure too where the guess goes far. A few collinear magnetic orders are tried wherever a moment survives, and the relaxation keeps the starting symmetry unless such an order lowers it. All this is at 0 K, for perfectly ordered crystals, without zero-point energy, spin–orbit coupling, a Hubbard U or long-range dispersion forces."}, "values": {"volume_Å3_per_atom": 21.87, "density_g_per_cm3": 5.94, "formation_energy_eV_per_atom": -3.295, "cohesive_energy_eV_per_atom": 6.0, "band_gap_eV": 4.29, "least_direct_gap_eV": 4.29, "magnetic_order": "none"}, "structure": {"origin_choice": 2, "cell": {"a": 4.142, "c": 7.647}, "sites": [["La", "2c", 0.25, 0.25, 0.1572], ["O", "2a", 0.75, 0.25, 0], ["Br", "2c", 0.25, 0.25, 0.6427]], "relaxed_in": "r²SCAN", "starting_structure": "a measured one from the Crystallography Open Database", "before_relaxation": {"space_group": "P4/nmm", "origin_choice": 2, "cell": {"a": 4.159, "c": 7.392}, "sites": [["La", "2c", 0.25, 0.25, 0.1622], ["O", "2a", 0.75, 0.25, 0], ["Br", "2c", 0.25, 0.25, 0.6349]]}}, "measured": ["Measured at an unlisted temperature: a = 4.159 Å and c = 7.392 Å (Haeuseler and Jung, Materials Research Bulletin 21, 1291, 1986; COD 1530049). The relaxed volume is 2.6% larger. In the measured cell, the relaxed fractional coordinates put every atom within 0.06 Å of its measured place."], "notes_on_the_results": {"notes": ["Relaxed LaOBr: space group P4/nmm, 6 atoms in the primitive cell, 21.87 Å³ per atom, 5.94 g/cm³", "Neighbours: La has 4 O at 2.39 Å and 5 Br (4 at 3.30 and 1 at 3.71 Å) [1 more Br at 3.93 Å]. O has 4 La at 2.39 Å. Br has 5 La (4 at 3.30 and 1 at 3.71 Å). The shortest La–La distance is 3.79 Å.", "The strongest bonds, judged by their lengths, form a three-dimensional network, which would be layers without the La–Br bonds of 3.71 Å or more.", "Formation energy: −3.295 eV per atom, from double hcp La (space group P6_3/mmc), O₂ molecules and solid Br₂ (space group Cmce).", "Magnetism: no moments survive from a start with parallel spins.", "Band gap (r²SCAN): 4.29 eV, direct, at Γ."]}, "run_times": {"this_calculation": ["r²SCAN single point, 2 runs (6 atoms): 7 s (294 k-points) and 9 s (64 k-points, spin-polarised) on 4 vCPUs (AMD EPYC).", "r²SCAN relaxation (6 atoms, 64 k-points, 6 steps): 6 s on 4 vCPUs (AMD EPYC).", "r²SCAN single point with band energies, 2 runs (6 atoms, 64 k-points): 4 s (bands at 7 k-points) and 5 s (bands at 63 k-points) on 4 vCPUs (AMD EPYC).", "Together these used 2.1 vCPU-minutes."]}}